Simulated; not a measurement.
{"formula": "K3PuCl6", "space_group": "R-3", "property": "magnetic ground state among collinear orders", "method": {"name": "r²SCAN+U (U = 1 eV on Pu)", "program": "dft", "known_error": "Our tests don't give its error for the magnetic order of a compound of Np or Pu, and it can choose the wrong order, or give one to a crystal that really has none."}, "notes": ["The moments are spins alone, and a site's is that within a sphere whose radius is about 0.4 of its atom's shortest bond.", "A label such as Pu1 counts that element's sites, in the structure's order.", "The values with spin–orbit coupling rest on a further run, with no atom moved and the spins started along c. All the others leave it out. A small change in an actinide's spin doesn't show that the coupling matters little.", "The moments on plutonium are the spins alone, without the orbital moment, which opposes the spin and is usually as large or larger. The real moments on plutonium, and their order, may be quite different, or they may vanish. With five 5f electrons plutonium's real moment is about 1 μB at most, and with six it is zero, so a larger spin here doesn't mean a larger real moment.", "With spin–orbit coupling a gap in r²SCAN+U is usually too narrow, so it needn't be nearer the real one than the gap without."], "caution": "Some of these results are doubtful; see the notes after them.", "values": {"magnetic_order": "ferromagnetic", "kind_of_order_is_decided_in_this_method": false, "net_moment_μB_per_formula_unit": 5.0, "magnetisation_T": 0.17, "site_moments_μB": {"Pu1": 4.72, "Pu2": 4.73}, "with_spin_orbit": {"sizes_of_spin_moments_μB": {"Pu": 4.56}, "net_spin_moment_μB_per_formula_unit": 4.85}, "without_it_on_the_same_k_points": {"sizes_of_spin_moments_μB": {"Pu": 4.72}, "net_spin_moment_μB_per_formula_unit": 5.0}}, "structure": {"cell": {"a": 12.7, "c": 15.079}, "sites": [["K", "18f", 0.0467, 0.2709, 0.2041], ["Pu", "3a", 0, 0, 0], ["Pu", "3b", 0, 0, 0.5], ["Cl", "18f", 0.0221, 0.1928, 0.4029], ["Cl", "18f", 0.0303, 0.1844, 0.8902]], "relaxed_in": "r²SCAN+U (U = 1 eV on Pu)", "starting_structure": "a calculated one from the Alexandria database"}, "ground_state": {"method": "r²SCAN+U", "program": "dft", "energy_above_hull_meV_per_atom": 27}, "notes_on_the_results": {"notes": ["The magnetic order is undecided, since the lowest states are too close to rank with confidence. One of them has opposed spins and no net moment, and the values are for another. The spins lie 7.5 Å or more apart and hardly couple, so they would be paramagnetic at all but the lowest temperatures.", "This is the lowest state found from nine collinear starts. With the full k-points, and relaxed only where that promised a gain, the best other state, in which the share of Pu1–Pu2 pairs that are opposed is all at 7.54 Å, all at 7.73 Å and all at 7.76 Å, lies within 0.1 meV per Pu of it. An order that turns over less often, as with two layers up and two down, or unevenly, as with one spin in four, lies closer to parallel spins, at 0.0 meV per Pu with the full k-points, but isn't counted as the best other state.", "An order of the f orbitals strains the crystal by up to 0.3% and shifts atoms by up to 0.02 Å, which is averaged out in the structure that is given.", "The electrons with a U may settle in several states, and this is the lowest that a search found in this cell. The orbitals with a U have less symmetry than the starting structure, and the atoms were free to follow. A run that starts from free atoms' orbitals, with high parallel spins, ends instead in a metal. That lies 27 meV per atom above the lowest state that a search of the orbitals finds, with both on a starting guess that a learned potential had relaxed and DFT hadn't."]}}